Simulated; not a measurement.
{"formula": "Hf2TiPd4As4", "space_group": "Pm", "property": "plasma frequency and Fermi velocity", "method": {"name": "r²SCAN", "program": "The DFT code and BoltzTraP2 26.3.1", "known_error": "In our tests on 28 metals, its plasma frequencies missed the measured ones by 13% in the median and were mostly too high, most of all in the magnets Fe and FeSn, at 1.7 and 2.6 times the measured."}, "notes": ["BoltzTraP2 interpolated the bands from 2126 irreducible k-points. The sums over the Fermi surface are at 300 K, without spin–orbit coupling. The plasma frequency is Drude's, unscreened. All electrons are taken to have one mean free path λ, which isn't calculated. Correlations that make electrons heavier are left out."], "caution": "Some of these results are doubtful; see the notes after them.", "structure": {"cell": {"a": 6.578, "b": 3.856, "c": 7.632, "beta": 90.94}, "sites": [["Hf", "1a", 0, 0, 0], ["Hf", "1a", 0.4977, 0, 0.1342], ["Ti", "1b", 0.5801, 0.5, 0.5099], ["Pd", "1a", 0.4144, 0, 0.7583], ["Pd", "1a", 0.9033, 0, 0.3833], ["Pd", "1b", 0.1936, 0.5, 0.2594], ["Pd", "1b", 0.6811, 0.5, 0.8834], ["As", "1a", 0.3087, 0, 0.449], ["As", "1a", 0.8122, 0, 0.6916], ["As", "1b", 0.2713, 0.5, 0.9333], ["As", "1b", 0.7835, 0.5, 0.2027]], "relaxed_in": "r²SCAN", "starting_structure": "a calculated one from the Open Quantum Materials Database"}, "values": {"plasma_frequency_eV": 0.96, "rms_fermi_velocity_1e5_m_per_s": 2.28, "resistivity_times_mean_free_path_1e-16_ohm_m2": 135, "lowest_plasma_frequency_eV": 0.73, "highest_plasma_frequency_eV": 1.07, "resistivity_times_mean_free_path_along_best_axis_1e-16_ohm_m2": 95.5, "resistivity_times_mean_free_path_along_worst_axis_1e-16_ohm_m2": 248}, "ground_state": {"method": "r²SCAN", "program": "dft", "energy_above_hull_meV_per_atom": 27, "magnetic_order": "none"}, "notes_on_the_results": {"notes": ["The plasma frequency is 1.07 eV along b, 1.03 at 12° from [101] and 0.73 at 3° from [10−1], with a root mean square of 0.96. On their own k-mesh, these sums have 0.12 states per eV and atom at the Fermi level.", "The resistivity times λ is 95.5 × 10⁻¹⁶ Ω m² along b, 130 at 12° from [101] and 248 at 4° from [10−1], with a harmonic mean of 135.", "In this method it has few carriers, whose number rests on a slight overlap of the bands, so these figures are only rough."]}, "run_times": {"this_property": ["r²SCAN single point with band energies, 8 runs (11 atoms, 240 k-points): from 23 s (bands at 109 k-points) to 75 s (bands at 1,063 k-points) on 16 vCPUs (AMD EPYC), summing to 6.8 min.", "BoltzTraP2, band interpolation and Boltzmann transport, 4 runs (11 atoms, 4 bands): from 3 s (109 irreducible k-points) to 21 s (2,126 irreducible k-points) on 4 vCPUs (AMD EPYC), summing to 31 s.", "Together these used 1.9 vCPU-hours."]}}